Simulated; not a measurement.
{"formula": "ScPtSn", "space_group": "P-62m", "property": "electron–phonon coupling and superconductivity", "method": {"name": "An attempt at harmonic phonons and their coupling to the electrons by linear response in r²SCAN, without spin–orbit coupling", "program": "dft", "known_error": "In our tests, several metals that have been made had an imaginary phonon in PBEsol, and of the 48 that didn't, three had one in r²SCAN."}, "notes": ["The remaining notes are on the crystal's structure and ground state.", "A real form can lie above another if it is made at high pressure or temperature. DFT can also misrank two forms, as r²SCAN puts rutile above anatase, and hcp Co above bcc."], "structure": {"cell": {"a": 7.383, "c": 3.723}, "sites": [["Sc", "3f", 0.3954, 0, 0], ["Pt", "1a", 0, 0, 0], ["Pt", "2d", "1/3", "2/3", 0.5], ["Sn", "3g", 0.7296, 0, 0.5]], "relaxed_in": "r²SCAN", "starting_structure": "a calculated one from the Materials Project"}, "values": {"electron_phonon_coupling_lambda": null, "superconducting_temperature_K": null}, "ground_state": {"method": "r²SCAN", "program": "dft", "energy_above_hull_meV_per_atom": 36, "magnetic_order": "none"}, "notes_on_the_results": {"notes": ["No value is given. In r²SCAN it has an imaginary harmonic phonon, of 3.7i meV at q = (0, 0, 0.33) in the reciprocal axes of the cell that is given. The crystal may distort, or be held by its atoms' own motion, or the functional may be wrong. A mode this small can also come from too few k-points. In that phonon, Pt has 78% of the atoms' mean square displacement and Sc 20%. That displacement is 78% along c and 22% in the plane of a and b. Of the mean square motion between Pt and its nearest neighbours (Sn and Sc), 10% is along the bonds and the rest across them. Spin–orbit coupling is left out, which may matter with Pt.", "The remaining notes are on the crystal's structure and ground state.", "The crystal lies 36 meV per atom above another structure of this formula, one from OQMD in space group F-43m."]}, "run_times": {"this_property": ["r²SCAN single point, 2 runs (9 atoms): 7 s (54 k-points) and 19 s (637 k-points) on 4 vCPUs (Intel Xeon).", "r²SCAN relaxation (9 atoms, 250 k-points, 2 steps): 17 s on 4 vCPUs (Intel Xeon).", "r²SCAN DFPT electron–phonon coupling with its ground state, Boltzmann resistivity and Eliashberg equations, stopped early after an imaginary phonon (9 atoms, 324 k-points, 12-point q-mesh): 3.2 min on 60 vCPUs (Intel Xeon).", "Together these used 3.3 vCPU-hours."]}}